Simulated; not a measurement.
{"formula": "Tl3BiCl6", "space_group": "P4_2/m", "property": "lattice thermal conductivity", "of": {"temperature_K": 300}, "method": {"name": "harmonic phonons by finite displacements in r²SCAN+rVV10", "program": "Our DFT code for the forces and phonopy 4.13 for the interpolation, with our own scripts for the force constants and sums", "known_error": "In our tests of r²SCAN, 11 of 136 crystals with a measured structure had an imaginary mode, and in 7 crystals whose lowest mode was at 20i to 73i cm⁻¹, VASP's lay within 9 cm⁻¹ of it."}, "notes": ["The vibrations are calculated without spin–orbit coupling, which can shift them with such heavy atoms.", "The remaining notes are on the crystal's structure and ground state.", "Without spin–orbit coupling, the gap in r²SCAN+rVV10 of a compound of Pb, Bi or Po can be far wider than the real one, as it is in PbTe and Bi₂Te₃.", "With spin–orbit coupling a gap in r²SCAN+rVV10 is usually too narrow, so it needn't be nearer the real one than the gap without."], "values": {"conductivity_W_per_m_K": null}, "structure": {"cell": {"a": 8.875, "c": 7.368}, "sites": [["Tl", "2a", 0, 0, 0], ["Tl", "4j", 0.4166, 0.2327, 0], ["Bi", "2c", 0, 0.5, 0], ["Cl", "4j", 0.2982, 0.5659, 0], ["Cl", "8k", 0.0676, 0.294, 0.2573]], "relaxed_in": "r²SCAN+rVV10", "starting_structure": "a calculated one from the Materials Project"}, "ground_state": {"method": "r²SCAN+rVV10", "program": "our DFT code", "energy_above_hull_meV_per_atom": 11, "magnetic_order": "none"}, "notes_on_the_results": {"notes": ["No conductivity was calculated, since the Boltzmann equation needs every phonon to be real.", "There are imaginary modes at 3 of the 6 wavevectors that were calculated. The lowest calculated mode is 19i cm⁻¹ at X. It has 51% of its kinetic energy on Cl and 46% on Tl, and moves the atoms mostly along c. Cl moves furthest. So the crystal would probably distort at 0 K, unless zero-point motion prevents it. Heat can make such a structure stable, which harmonic phonons can't show."]}, "run_times": {"this_property": ["Our DFT code, r²SCAN+rVV10 single point (20 atoms, 32 k-points): 22 s on 4 vCPUs (AMD EPYC).", "Our DFT code, r²SCAN+rVV10 single point, 84 runs: from 10 s (20 atoms, 32 k-points) to 67 s (40 atoms, 16 k-points) on 16 vCPUs, summing to 44 min.", "Our DFT code, r²SCAN DFPT permittivity and Born charges with their ground state (20 atoms, 3×3×3 k-mesh, further k-points of its own for the field's response): 30 s on 16 vCPUs (AMD EPYC).", "phonopy, phonon spectrum and thermal properties from given force constants (20 atoms): 5 s on 4 vCPUs (AMD EPYC).", "phonopy, phonon density of states from given force constants (20 atoms): 3 s on 4 vCPUs (AMD EPYC).", "Together these used 12 vCPU-hours."]}}